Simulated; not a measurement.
{"formula": "CaMg3Ta2N6", "space_group": "C2/m", "property": "effective masses", "method": {"name": "r²SCAN without spin–orbit coupling or phonons, as the bare bands' conductivity masses, averaged over each edge's carriers at 300 K", "program": "The DFT code and BoltzTraP2 26.3.1", "known_error": "In our tests against HSE06 with spin–orbit coupling, r²SCAN's mean masses were 8% off for the electrons of 12 semiconductors and 13% off for the holes of nine, which were mostly too light."}, "notes": ["A carrier's mass is the harmonic mean over directions.", "The distance to the next band is the least at one k-point, among the states within 0.1 eV of the edge.", "Coordinates of k are in the reciprocal axes of the conventional cell.", "The remaining notes are on the crystal's structure and ground state.", "The gap in r²SCAN is typically 20 to 30% too narrow, by our tests."], "structure": {"cell": {"a": 14.153, "b": 3.116, "c": 6.251, "beta": 101.04}, "sites": [["Ca", "2a", 0, 0, 0], ["Mg", "2c", 0, 0, 0.5], ["Mg", "4i", 0.3265, 0, 0.1623], ["Ta", "4i", 0.342, 0, 0.663], ["N", "4i", 0.1722, 0, 0.1103], ["N", "4i", 0.1721, 0, 0.5753], ["N", "4i", 0.4805, 0, 0.7207]], "relaxed_in": "r²SCAN", "starting_structure": "a calculated one from the Alexandria database"}, "values": {"electron_mass_mₑ": 0.41, "electron_masses_by_direction_mₑ": {"along b": 0.25, "along c": 0.34, "normal to the bc plane": 2.9}, "electron_density_of_states_mass_mₑ": 0.6, "effective_density_of_conduction_states_at_300_K_per_cm3": 1.2e+19, "conduction_bottom_at": "zone-boundary point k = (1, 0, 0)", "distance_to_the_next_conduction_band_eV": 0.56, "hole_mass_mₑ": 0.76, "hole_masses_by_direction_mₑ": {"at 9° from [101]": 0.36, "at 23° from c": 1.6, "along b": 1.8}, "hole_density_of_states_mass_mₑ": 1.2, "effective_density_of_valence_states_at_300_K_per_cm3": 3.2e+19, "valence_top_at": "Γ", "distance_to_the_next_valence_band_eV": 0.15}, "ground_state": {"method": "r²SCAN", "program": "dft", "energy_above_hull_meV_per_atom": 81, "magnetic_order": "none"}, "run_times": {"this_property": ["r²SCAN single point with band energies, 5 runs (12 atoms, 80 k-points): from 8 s (bands at 128 k-points) to 11 s (bands at 284 k-points) on 16 vCPUs (AMD EPYC), summing to 45 s.", "BoltzTraP2, band interpolation and Boltzmann transport (12 atoms, 4 bands, 637 irreducible k-points): 8 s on 4 vCPUs (AMD EPYC).", "Together these used 13 vCPU-minutes."]}}